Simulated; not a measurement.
{"formula": "Bi2CoPdO6", "space_group": "P2_1/c", "property": "electric field gradients and quadrupole couplings", "method": {"name": "r²SCAN+U (U = 2.3 eV on Co)", "program": "dft", "known_error": "In our tests on 74 crystals, none a known magnet or with a U, 83 quadrupole couplings lay typically 10% from the measured ones, but small ones can be far off, and in four salts with nearly degenerate d orbitals Fe's Mössbauer splittings were mostly 1.6 to 3 times too large."}, "notes": ["The gradients are for atoms at rest. Vzz is the tensor's principal value of largest size. A coupling is the size of eQVzz/h, for the isotope's tabulated quadrupole moment Q (Stone, IAEA, INDC(NDS)-0833, 2021, and for Bi arXiv:2503.19488). A site's number counts its element's sites in the structure's order. The gradients are calculated with harder PAW data than usual, which can change the gradients at elements other than Bi by about a tenth.", "Spin–orbit coupling is left out, which can move the gradients at and beside Bi. In our tests it moved some heavy elements' by next to nothing, and Bi's in Bi₂Se₃ by over half.", "The gradients are those of the magnetic state, whose order, uneven filling of the orbitals or slight distortion can give a site a gradient or an asymmetry that the structure's symmetry forbids. Where it makes a site's atoms differ, the largest is given. An NQR line leaves out the hyperfine field of that order, which would split it.", "The remaining notes are on the crystal's structure and ground state.", "In our tests on oxides, the gap in r²SCAN with a U missed measured ones by 0.5 eV on average, and was about as often too wide as too narrow.", "r²SCAN+U can choose the wrong magnetic order, or give one to a crystal that really has none."], "caution": "Some of these results are doubtful; see the notes after them.", "values": {"sites": {"Bi": {"Vzz_1e21_V_per_m2": 6.62, "asymmetry": 0.81, "Vzz_axis": "at 55° to its shortest bond (to O)", "isotope": "209Bi", "quadrupole_coupling_size_MHz": 67.6, "highest_NQR_line_MHz": 10.6}, "Co": {"Vzz_1e21_V_per_m2": 9.28, "asymmetry": 0.29, "isotope": "59Co", "quadrupole_coupling_size_MHz": 94.3, "highest_NQR_line_MHz": 20.0}, "Pd": {"Vzz_1e21_V_per_m2": null}, "O1": {"Vzz_1e21_V_per_m2": 8.72, "asymmetry": 0.52, "isotope": "17O", "quadrupole_coupling_size_MHz": 5.39, "highest_NQR_line_MHz": 1.55}, "O2": {"Vzz_1e21_V_per_m2": 8.79, "asymmetry": 0.19, "isotope": "17O", "quadrupole_coupling_size_MHz": 5.44, "highest_NQR_line_MHz": 1.62}, "O3": {"Vzz_1e21_V_per_m2": 10.6, "asymmetry": 0.25, "isotope": "17O", "quadrupole_coupling_size_MHz": 6.56, "highest_NQR_line_MHz": 1.95}}}, "structure": {"cell": {"a": 5.441, "b": 5.799, "c": 9.459, "beta": 124.33}, "sites": [["Bi", "4e", 0.2459, 0.0618, 0.7363], ["Co", "2a", 0, 0, 0], ["Pd", "2d", 0.5, 0, 0.5], ["O", "4e", 0.1525, 0.0376, 0.2542], ["O", "4e", 0.2121, 0.6798, 0.0301], ["O", "4e", 0.3612, 0.2137, 0.0606]], "relaxed_in": "r²SCAN+U (U = 2.3 eV on Co)", "starting_structure": "a calculated one from the Open Quantum Materials Database"}, "ground_state": {"method": "r²SCAN+U", "program": "dft", "energy_above_hull_meV_per_atom": 53, "magnetic_order": "antiferromagnetic"}, "notes_on_the_results": {"notes": ["In 10²¹ V/m², Vzz comes out as +1.84 (asymmetry 0.42) at Pd. That isn't given as a value, since it's what is left of large parts that cancel, on which our codes have disagreed.", "By Löwdin's projections, Bi's p orbital along the axis of Vzz holds 0.52 electrons, and the two across it 0.55 each on average. These counts move charge from anions to cations, so they compare only between sites with like neighbours, and to about 0.03 electron. In our tests an imbalance of under 0.2 electron followed the gradient poorly.", "Where the asymmetry is near 1, Vzz's sign and axis say little.", "The remaining notes are on the crystal's structure and ground state.", "The electrons with a U may settle in several states, and this is the lowest that a search found in this cell."]}, "run_times": {"this_property": ["r²SCAN+U single point with electric field gradients (40 atoms, 80 k-points, spin-polarised, 800 eV cutoff): 2.5 min on 16 vCPUs (AMD EPYC).", "r²SCAN+U single point (40 atoms, 80 k-points, spin-polarised): 94 s on 16 vCPUs (AMD EPYC).", "Together these used 66 vCPU-minutes."]}}